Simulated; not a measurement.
{"formula": "PbGa2Br8", "space_group": "C2/m", "property": "Bader charges", "method": {"name": "r²SCAN+rVV10, with Bader's analysis of the density", "program": "our DFT code", "known_error": "In our tests on over 100 crystals, our DFT code's and VASP's mean charges of an element differed by 0.01 e in the median, and by about 0.3 e at most, in perchlorates, where our DFT code's match a calculation with all the electrons."}, "notes": ["A Bader charge is not an oxidation state: in a salt it's usually smaller, and in an alloy it also counts how the atoms share the space.", "Our own script averages the atoms' charges, and gives any maximum of the density on a bond between two like atoms of a non-metal or metalloid to those atoms.", "The values leave out spin–orbit coupling.", "The remaining notes are on the crystal's structure and ground state.", "Without spin–orbit coupling, the gap in r²SCAN+rVV10 of a halide of Tl or Pb is typically about 10% too narrow.", "With spin–orbit coupling a gap in r²SCAN+rVV10 is usually too narrow, so it needn't be nearer the real one than the gap without."], "structure": {"cell": {"a": 14.119, "b": 8.023, "c": 6.66, "beta": 96.64}, "sites": [["Pb", "2a", 0, 0, 0], ["Ga", "4i", 0.1855, 0, 0.6333], ["Br", "4i", 0.185, 0, 0.2792], ["Br", "4i", 0.3414, 0, 0.7748], ["Br", "8j", 0.0984, 0.2331, 0.7301]], "relaxed_in": "r²SCAN+rVV10", "starting_structure": "a calculated one, made by putting other elements into a structure from the Materials Project or the Crystallography Open Database and relaxing it with the learned potential PET-OMat"}, "values": {"mean_charges_e": {"Pb": 1.22, "Ga": 1.4, "Br": -0.5}, "mean_basin_volumes_Å3": {"Pb": 25.9, "Ga": 12.6, "Br": 39.6}}, "ground_state": {"method": "r²SCAN+rVV10", "program": "our DFT code", "energy_above_hull_meV_per_atom": 21, "magnetic_order": "none"}, "notes_on_the_results": {"notes": ["The remaining notes are on the crystal's structure and ground state.", "The crystal lies 21 meV per atom above another structure of this formula, one from Alexandria in space group C2/c."]}, "run_times": {"this_property": ["Our DFT code, r²SCAN+rVV10 single point with Bader charges (11 atoms, 120 k-points): 11 s on 16 vCPUs (Intel Xeon)."]}}